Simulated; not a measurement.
{"formula": "AgMg5Se6", "space_group": "C2/m", "property": "Bader charges", "method": {"name": "r²SCAN, with Bader's analysis of the density", "program": "our DFT code", "known_error": "In our tests on over 100 crystals, our DFT code's and VASP's mean charges of an element differed by 0.01 e in the median, and by about 0.3 e at most, in perchlorates, where our DFT code's match a calculation with all the electrons."}, "notes": ["Sites are numbered by element in the order of the structure's list, and are given only where an element's atoms differ by 0.05 e or more.", "A Bader charge is not an oxidation state: in a salt it's usually smaller, and in an alloy it also counts how the atoms share the space.", "Our own script averages the atoms' charges, and gives any maximum of the density on a bond between two like atoms of a non-metal or metalloid to those atoms.", "Electrons between the atoms, as in an electride, count as an atom's unless the density has a maximum there."], "values": {"mean_charges_e": {"Ag": 0.47, "Mg": 1.68, "Se": -1.48}, "charges_of_unlike_sites_e": {"Se1": -1.58, "Se2": -1.43}, "mean_basin_volumes_Å3": {"Ag": 18.0, "Mg": 6.1, "Se": 33.4}}, "structure": {"cell": {"a": 6.776, "b": 11.605, "c": 6.776, "beta": 110.94}, "sites": [["Ag", "2a", 0, 0, 0], ["Mg", "2d", 0, 0.5, 0.5], ["Mg", "4g", 0, 0.3344, 0], ["Mg", "4h", 0, 0.1604, 0.5], ["Se", "4i", 0.2644, 0, 0.7408], ["Se", "8j", 0.2458, 0.1685, 0.2501]], "relaxed_in": "r²SCAN", "starting_structure": "a calculated one from the Alexandria database"}, "ground_state": {"method": "r²SCAN", "program": "our DFT code", "energy_above_hull_meV_per_atom": 67, "magnetic_order": "none"}, "notes_on_the_results": {"notes": ["The remaining notes are on the crystal's structure and ground state.", "The ground state's Fermi level lies about 0.6 eV below a gap of about 1.6 eV, with 1 hole between them for every 12 atoms."]}, "run_times": {"this_property": ["Our DFT code, r²SCAN single point with Bader charges (12 atoms, 360 k-points): 27 s on 16 vCPUs (Intel Xeon)."]}}